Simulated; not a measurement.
{"formula": "Cs2Pd3(P2O7)2", "space_group": "Cmc2_1", "property": "band gap", "method": {"name": "HSE06, without phonons or spin–orbit coupling, but for the values that name the coupling", "program": "dft", "known_error": "We have no test on such crystals, and in our tests on nine compounds of Pd, Pt or Ir without moments, none an oxide, fluoride or chloride, HSE06 missed the measured gap by 0.3 eV on average, either way."}, "notes": ["If this gap lies between the filled and the empty d levels of Pd, excitations within that shell can absorb light far below it.", "HSE06's band edges were sought on its k-mesh, at points where the ground state's bands lie at or near their edges, and where its own levels pointed to a narrower gap. So a place that symmetry doesn't fix is usually taken from those bands, and is only rough.", "Coordinates of k are in the reciprocal axes of the conventional cell."], "values": {"band_gap_eV": 3.59, "gap_type": "indirect, but nearly direct", "valence_top_at": "zone-boundary point k = (0, 1, 0)", "conduction_bottom_at": "near k = (0.04, 0.38, 0)", "least_direct_gap_eV": 3.6, "least_direct_gap_at": "zone-boundary point k = (0, 1, 0)", "band_gap_with_spin_orbit_eV": 3.55}, "structure": {"cell": {"a": 7.63, "b": 14.351, "c": 14.378}, "sites": [["Cs", "4a", 0, 0.0726, 0], ["Cs", "4a", 0, 0.2183, 0.2662], ["Pd", "4a", 0, 0.1062, 0.6903], ["Pd", "4a", 0, 0.3681, 0.6616], ["Pd", "4a", 0, 0.3792, 0.9275], ["P", "8b", 0.1864, 0.2119, 0.5389], ["P", "8b", 0.1866, 0.4877, 0.2958], ["O", "4a", 0, 0.218, 0.4854], ["O", "4a", 0, 0.4359, 0.2843], ["O", "8b", 0.1799, 0.0904, 0.7911], ["O", "8b", 0.1795, 0.2827, 0.9616], ["O", "8b", 0.1893, 0.1204, 0.5928], ["O", "8b", 0.1911, 0.4699, 0.8934], ["O", "8b", 0.1995, 0.2987, 0.6002], ["O", "8b", 0.2019, 0.4411, 0.7176]], "relaxed_in": "r²SCAN", "starting_structure": "a measured one from the Crystallography Open Database"}, "ground_state": {"method": "r²SCAN", "program": "dft", "energy_above_hull_meV_per_atom": 0, "band_gap_eV": 1.93, "magnetic_order": "none"}, "notes_on_the_results": {"notes": ["At their nearest, the two edges' k-points lie 0.27 Å⁻¹ apart.", "The gap with spin–orbit coupling is HSE06's, less the 0.04 eV that the coupling takes from the gap in r²SCAN on this structure."]}, "run_times": {"this_property": ["HSE06 single point with band energies (46 atoms, 18 k-points, bands at 5 k-points): 67 s on 32 vCPUs (AMD EPYC).", "r²SCAN+SOC single point with band energies (46 atoms, 18 k-points, with a search for the band edges over many further k-points): 4.3 min on 16 vCPUs (AMD EPYC).", "Together these used 1.8 vCPU-hours.", "Of these, the runs added for a study of the band edges with spin–orbit coupling (methods run: r²SCAN+SOC) used 69 vCPU-minutes.", "A calculation may also rest on runs that weren't added for it."]}}